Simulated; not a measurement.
{"series": "Wet etching by HCl, with 3 further water molecules: GeH₂(OH) bound to a chalcogen", "what_changes": "the group that leaves", "about": "These values are gathered from the members' own records, and the series may have further members that aren't given here. A pair of members is compared in the methods that have both. The methods disagree on it if two put it in opposite orders, each by more than any stated margin, and it's otherwise too close to tell if one is within that margin. Signs are counted likewise. A percentage is null where the mean size is within the margin. Agreement between methods doesn't show that they're right.", "quantities": [{"quantity": "the free-energy barrier at 25 °C, in kJ/mol, as the largest rise from the separate reactants, their complex or an intermediate", "methods_and_checks": ["Each cluster is a free molecule, whose name gives the bond that breaks after a dash, or as atoms 1 and 2 of its SMILES, and one step's rate isn't a film's etch rate. The functionals' values are def2-TZVPD single points by PySCF 2.15.1, in SMD water unless another continuum is named, on B3LYP-D4's structures, which a learned potential proposed, and with B3LYP-D4's vibrations. Any CCSD(T) is Psi4 1.11's DLPNO, with MP2's correction to the basis limit and ωB97M-V's solvation. The separate reactants are the cluster alone, and the etchant with its waters, each at 1 mol/L but for water, which is pure. Every method's barrier is along the path whose top is the lowest found by ωB97M-V, though it may start from a minimum beside that path, and every method's highest free energy is on that same path, which needn't be the lowest by the other methods. These calculations missed their check against measurements. ωB97M-V's barriers are 13 kJ/mol (17%) off on average for molecules in water, and order 49 of 53 clearly different pairs rightly, but its differences are about as far off as the measured ones are large. Against films' etch rates it's 27 kJ/mol (30%) off for Si, Ge and their compounds, and 44 (54%) too low for metals' oxides. It orders only 24 of 35 clear pairs of films rightly, and wrongly makes nitride faster than silica in dilute HF, and Ge slower than Si in H₂O₂.", "The etchant's parts start together, and the cost of bringing them together from a dilute bath is left out."], "members": [{"member": "GeH₂(OH)–SGeH₃", "note": "Direct. Its zero leaves out the coming together of Cl⁻ and H₃O⁺ from a dilute bath, whose free energy is +22 kJ/mol by ωB97M-V at 1 mol/L, from three waters round each.", "ωB97M-V": 61.3, "PBE0-D3(BJ)": 56.4, "r²SCAN-D4": 56.7, "LC-ωPBE-D3(BJ)": 60.3, "ωB97M-V in C-PCM": 61.5}, {"member": "GeH₂(OH)–SeGeH₃", "note": "Associative. Its zero leaves out the coming together of Cl⁻ and H₃O⁺ from a dilute bath, whose free energy is +22 kJ/mol by ωB97M-V at 1 mol/L, from three waters round each. Its record lists a doubt.", "ωB97M-V": 57.3, "PBE0-D3(BJ)": 55.8, "r²SCAN-D4": 58.8, "LC-ωPBE-D3(BJ)": 56.1, "ωB97M-V in C-PCM": 67.5}, {"member": "GeH₂(OH)–TeGeH₃", "note": "Direct. Its zero leaves out the coming together of Cl⁻ and H₃O⁺ from a dilute bath, whose free energy is +22 kJ/mol by ωB97M-V at 1 mol/L, from three waters round each.", "ωB97M-V": 56.4, "PBE0-D3(BJ)": 52.0, "r²SCAN-D4": 56.8, "LC-ωPBE-D3(BJ)": 57.5, "ωB97M-V in C-PCM": 64.5}], "agreement": {"margin": 4.0, "all methods": {"on_each_member's_sign": {"agree": 3, "disagree": 0}, "on_each_pair's_order": {"agree": 0, "disagree": 1, "too_close_to_tell": 2}}, "PBE0-D3(BJ) against ωB97M-V": {"on_each_member's_sign": {"agree": 3, "disagree": 0}, "on_each_pair's_order": {"agree": 1, "disagree": 0, "too_close_to_tell": 2}, "mean_difference": -3.6, "mean_absolute_difference_as_percent_of_the_mean_size": 6.2, "mean_absolute_difference_in_changes_between_members_as_percent_of_their_mean_size": null}, "r²SCAN-D4 against ωB97M-V": {"on_each_member's_sign": {"agree": 3, "disagree": 0}, "on_each_pair's_order": {"agree": 0, "disagree": 0, "too_close_to_tell": 3}, "mean_difference": -0.9, "mean_absolute_difference_as_percent_of_the_mean_size": 3.7, "mean_absolute_difference_in_changes_between_members_as_percent_of_their_mean_size": null}, "LC-ωPBE-D3(BJ) against ωB97M-V": {"on_each_member's_sign": {"agree": 3, "disagree": 0}, "on_each_pair's_order": {"agree": 0, "disagree": 0, "too_close_to_tell": 3}, "mean_difference": -0.367, "mean_absolute_difference_as_percent_of_the_mean_size": 1.9, "mean_absolute_difference_in_changes_between_members_as_percent_of_their_mean_size": null}, "ωB97M-V in C-PCM against ωB97M-V": {"on_each_member's_sign": {"agree": 3, "disagree": 0}, "on_each_pair's_order": {"agree": 0, "disagree": 0, "too_close_to_tell": 3}, "mean_difference": 6.17, "mean_absolute_difference_as_percent_of_the_mean_size": 10.6, "mean_absolute_difference_in_changes_between_members_as_percent_of_their_mean_size": null}}}, {"quantity": "the path's highest free energy above the separate reactants at 25 °C, in kJ/mol", "methods_and_checks": ["Each cluster is a free molecule, whose name gives the bond that breaks after a dash, or as atoms 1 and 2 of its SMILES, and one step's rate isn't a film's etch rate. The functionals' values are def2-TZVPD single points by PySCF 2.15.1, in SMD water unless another continuum is named, on B3LYP-D4's structures, which a learned potential proposed, and with B3LYP-D4's vibrations. Any CCSD(T) is Psi4 1.11's DLPNO, with MP2's correction to the basis limit and ωB97M-V's solvation. The separate reactants are the cluster alone, and the etchant with its waters, each at 1 mol/L but for water, which is pure. Every method's barrier is along the path whose top is the lowest found by ωB97M-V, though it may start from a minimum beside that path, and every method's highest free energy is on that same path, which needn't be the lowest by the other methods. These calculations missed their check against measurements. ωB97M-V's barriers are 13 kJ/mol (17%) off on average for molecules in water, and order 49 of 53 clearly different pairs rightly, but its differences are about as far off as the measured ones are large. Against films' etch rates it's 27 kJ/mol (30%) off for Si, Ge and their compounds, and 44 (54%) too low for metals' oxides. It orders only 24 of 35 clear pairs of films rightly, and wrongly makes nitride faster than silica in dilute HF, and Ge slower than Si in H₂O₂.", "The etchant's parts start together, and the cost of bringing them together from a dilute bath is left out."], "members": [{"member": "GeH₂(OH)–SGeH₃", "ωB97M-V": 61.3, "PBE0-D3(BJ)": 56.4, "r²SCAN-D4": 56.7, "LC-ωPBE-D3(BJ)": 60.3, "ωB97M-V in C-PCM": 61.5}, {"member": "GeH₂(OH)–SeGeH₃", "ωB97M-V": 57.3, "PBE0-D3(BJ)": 55.8, "r²SCAN-D4": 58.8, "LC-ωPBE-D3(BJ)": 56.1, "ωB97M-V in C-PCM": 67.5}, {"member": "GeH₂(OH)–TeGeH₃", "ωB97M-V": 56.4, "PBE0-D3(BJ)": 52.0, "r²SCAN-D4": 56.8, "LC-ωPBE-D3(BJ)": 57.5, "ωB97M-V in C-PCM": 64.5}], "agreement": {"margin": 4.0, "all methods": {"on_each_member's_sign": {"agree": 3, "disagree": 0}, "on_each_pair's_order": {"agree": 0, "disagree": 1, "too_close_to_tell": 2}}, "PBE0-D3(BJ) against ωB97M-V": {"on_each_member's_sign": {"agree": 3, "disagree": 0}, "on_each_pair's_order": {"agree": 1, "disagree": 0, "too_close_to_tell": 2}, "mean_difference": -3.6, "mean_absolute_difference_as_percent_of_the_mean_size": 6.2, "mean_absolute_difference_in_changes_between_members_as_percent_of_their_mean_size": null}, "r²SCAN-D4 against ωB97M-V": {"on_each_member's_sign": {"agree": 3, "disagree": 0}, "on_each_pair's_order": {"agree": 0, "disagree": 0, "too_close_to_tell": 3}, "mean_difference": -0.9, "mean_absolute_difference_as_percent_of_the_mean_size": 3.7, "mean_absolute_difference_in_changes_between_members_as_percent_of_their_mean_size": null}, "LC-ωPBE-D3(BJ) against ωB97M-V": {"on_each_member's_sign": {"agree": 3, "disagree": 0}, "on_each_pair's_order": {"agree": 0, "disagree": 0, "too_close_to_tell": 3}, "mean_difference": -0.367, "mean_absolute_difference_as_percent_of_the_mean_size": 1.9, "mean_absolute_difference_in_changes_between_members_as_percent_of_their_mean_size": null}, "ωB97M-V in C-PCM against ωB97M-V": {"on_each_member's_sign": {"agree": 3, "disagree": 0}, "on_each_pair's_order": {"agree": 0, "disagree": 0, "too_close_to_tell": 3}, "mean_difference": 6.17, "mean_absolute_difference_as_percent_of_the_mean_size": 10.6, "mean_absolute_difference_in_changes_between_members_as_percent_of_their_mean_size": null}}}, {"quantity": "the free energy of the whole reaction with the neutral reagent, between separate molecules with no explicit water at 25 °C, in kJ/mol", "methods_and_checks": ["Each cluster is a free molecule, whose name gives the bond that breaks after a dash, or as atoms 1 and 2 of its SMILES, and one step's rate isn't a film's etch rate. The functionals' values are def2-TZVPD single points by PySCF 2.15.1, in SMD water unless another continuum is named, on B3LYP-D4's structures, which a learned potential proposed, and with B3LYP-D4's vibrations. Any CCSD(T) is Psi4 1.11's DLPNO, with MP2's correction to the basis limit and ωB97M-V's solvation. The separate reactants are the cluster alone, and the etchant with its waters, each at 1 mol/L but for water, which is pure.", "Against eight measured equilibria, ωB97M-V's net reactions are 28 kJ/mol (109%) too favourable for the four in which HF replaces a borate's OH, and 6 (47%) off on average for the rest."], "members": [{"member": "GeH₂(OH)–SGeH₃", "ωB97M-V": -32.9, "PBE0-D3(BJ)": -28.9, "r²SCAN-D4": -31.1, "LC-ωPBE-D3(BJ)": -28.4, "CCSD(T)": -28.8, "ωB97M-V in C-PCM": -29.2}, {"member": "GeH₂(OH)–SeGeH₃", "ωB97M-V": -24.9, "PBE0-D3(BJ)": -19.9, "r²SCAN-D4": -23.2, "LC-ωPBE-D3(BJ)": -20.8, "CCSD(T)": -19.8, "ωB97M-V in C-PCM": -19.6}, {"member": "GeH₂(OH)–TeGeH₃", "ωB97M-V": -23.4, "PBE0-D3(BJ)": -15.8, "r²SCAN-D4": -20.3, "LC-ωPBE-D3(BJ)": -18.5, "CCSD(T)": -16.9, "ωB97M-V in C-PCM": -18.3}], "agreement": {"margin": 4.0, "all methods": {"on_each_member's_sign": {"agree": 3, "disagree": 0}, "on_each_pair's_order": {"agree": 2, "disagree": 0, "too_close_to_tell": 1}}, "PBE0-D3(BJ) against ωB97M-V": {"on_each_member's_sign": {"agree": 3, "disagree": 0}, "on_each_pair's_order": {"agree": 2, "disagree": 0, "too_close_to_tell": 1}, "mean_difference": 5.53, "mean_absolute_difference_as_percent_of_the_mean_size": 20.4, "mean_absolute_difference_in_changes_between_members_as_percent_of_their_mean_size": 37.9}, "r²SCAN-D4 against ωB97M-V": {"on_each_member's_sign": {"agree": 3, "disagree": 0}, "on_each_pair's_order": {"agree": 2, "disagree": 0, "too_close_to_tell": 1}, "mean_difference": 2.2, "mean_absolute_difference_as_percent_of_the_mean_size": 8.1, "mean_absolute_difference_in_changes_between_members_as_percent_of_their_mean_size": 14.7}, "LC-ωPBE-D3(BJ) against ωB97M-V": {"on_each_member's_sign": {"agree": 3, "disagree": 0}, "on_each_pair's_order": {"agree": 2, "disagree": 0, "too_close_to_tell": 1}, "mean_difference": 4.5, "mean_absolute_difference_as_percent_of_the_mean_size": 16.6, "mean_absolute_difference_in_changes_between_members_as_percent_of_their_mean_size": 8.4}, "CCSD(T) against ωB97M-V": {"on_each_member's_sign": {"agree": 3, "disagree": 0}, "on_each_pair's_order": {"agree": 2, "disagree": 0, "too_close_to_tell": 1}, "mean_difference": 5.23, "mean_absolute_difference_as_percent_of_the_mean_size": 19.3, "mean_absolute_difference_in_changes_between_members_as_percent_of_their_mean_size": 25.3}, "ωB97M-V in C-PCM against ωB97M-V": {"on_each_member's_sign": {"agree": 3, "disagree": 0}, "on_each_pair's_order": {"agree": 2, "disagree": 0, "too_close_to_tell": 1}, "mean_difference": 4.7, "mean_absolute_difference_as_percent_of_the_mean_size": 17.4, "mean_absolute_difference_in_changes_between_members_as_percent_of_their_mean_size": 16.8}}}]}